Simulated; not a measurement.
{"material": "Ru(0001) on SiO₂(001) (α-cristobalite structure)", "family": "metal films on oxides and halides", "design": {"metal": "Ru(0001)", "substrate": "cristobalite-SiO2(001)"}, "interface": "Ru(0001) on SiO₂(001) (α-cristobalite structure)", "metal_structure": "hcp", "model": "A clean film on a clean face, at 0 K. It is strained to a common cell with at least six of its atoms to a layer, and never to a smaller one or a multiple of that, even where the two lattices match, so it usually meets the face at many different sites. The work of adhesion is the work to part them, or twice the metal's surface energy if that is less. The contact angle follows from it by the Young–Dupré equation.", "method": "r²SCAN+rVV10 with PAW at 450 eV, in the DFT code. The learned potential PET-MAD searched for the face's reconstruction and the film's placing, and DFT relaxed the lowest that it found, with the ceramic's lower half held and the film's outer layers rigid. There is no dipole correction. The ceramic's surface energy is that of the lowest reconstruction that PET-MAD found in short searches of the face's smallest cell and of larger ones, by r²SCAN+rVV10, with its own PAW datasets and a smooth cutoff centred on 540 eV. It was relaxed on the slab's top, and the underside's share was taken off, so that the value is for a slab with it on both faces. A longer search might lower it. Each material's crystal, the ceramic's surface energy, the metal's and an insulator's band edges were calculated once beforehand, and aren't among this design's timed runs. The crystals and edges are from the DFT code, and a surface energy whose method isn't given above is from the DFT code.", "check_against_measurements": {"summary": "The work of adhesion was compared with published wetting, mostly read at second hand (Harding 1970, Ogino 1973, Li 1992, Gladkikh 2015, and others). Nearly all is of liquid drops, whose works were divided by 0.78, the median ratio of the liquids' measured tensions to the calculated surface energies. On 46 pairs, changes were 0.73 J/m² off, against 0.84 for predicting none, but changes of substrate alone were no better than predicting none, and Fe, Co and Ni on silica came out about 1 J/m² too low. So the least change is supported only for a change of metal. A single contact angle, fitted to all pairs, does better, at 0.60. Pairs that reacted in the laboratory were left out, though some are allowed here, such as Ti on MgO. The angle was not scored, and the height and the barrier are unchecked. Three pairs that were found later, on Y₂O₃ and BaTiO₃, were missed by 0.4 to 0.6 J/m², and leave those figures nearly as they are. Only 16 of the listed crystals were compared, so the rest are unchecked, as are films of Sb, Bi and compounds.", "properties": {"work of adhesion": {"bar": "missed, with an error in a change of 0.73 J/m² where at most 0.45 was allowed, and 73% of signs right where 80% were needed", "least_change_taken_as_resolved": "0.8 J/m²"}}, "failed": {"a work of adhesion's change between two substrates": "an error in a change of 0.68 J/m², against a bar of 0.45 and 0.60 for predicting no change"}}, "caution": "Some of these results are doubtful; see the notes after them.", "work_of_adhesion_J_per_m2": null, "work_to_part_J_per_m2": null, "work_to_part_before_sides_relax_J_per_m2": null, "work_to_part_by_PET_MAD_J_per_m2": null, "given_back_as_sides_relax_J_per_m2": null, "contact_angle_degrees": null, "metal_surface_energy_J_per_m2": 3.24, "ceramic_surface_energy_mean_of_both_faces_J_per_m2": 0.92, "first_layer_above_highest_ceramic_atom_angstrom": 1.85, "first_layer_to_nearest_ceramic_atom": {"Ru–O": {"least_angstrom": 2.0, "mean_angstrom": 2.56, "film_atoms": 14, "film_atoms_near_the_least": 6, "near_means_within_angstrom": 0.35}, "Ru–Si": {"least_angstrom": 2.31, "mean_angstrom": 2.83, "film_atoms": 14, "film_atoms_near_the_least": 6, "near_means_within_angstrom": 0.35}}, "in_the_top_angstrom_of_a_cell_of_the_bare_face": "2 O and 1 Si, for the reconstruction under the film", "area_angstrom2": 95.9, "film_principal_strains": [0.0488, 0.0381], "angle_as_laid_between_film_shortest_in_plane_bond_and_face_shortest_repeat_degrees": 0.0, "k_mesh": [5, 2, 1], "electron_barrier_with_HSE06_edges_eV": 3.59, "ceramic_HSE06_gap_on_its_mesh_eV": 7.63, "barrier_range_over_the_middle_atoms_eV": 0.34, "barrier_definition": "The bulk's HSE06 conduction edge, lined up on the electrostatic potential at the slab's middle atoms, less the slab's r²SCAN+rVV10 Fermi level. The range is the span of those atoms' line-ups. That span is between single sites of a thin, relaxed slab, and isn't the mean's error. In 173 test designs the innermost atoms alone moved the mean by at most about 0.25 eV.", "bulk_HSE06_and_r2SCAN_edges_seconds_on_16_CPUs": 22, "crystals": ["SiO₂ is indexed in P41212, with a = 4.897 Å, c = 6.746 Å, as DFT relaxed it. It started from the Crystallography Open Database's entry 9009686, which PET-MAD relaxed first."], "structure_relaxed_by_PET_MAD": {"cell_angstrom": [[4.897, 0.0, 0.0], [0.0, 19.588, 0.0], [0.0, 0.0, 31.56]], "elements": ["O", "O", "O", "O", "Si", "Si", "Si", "Si", "O", "O", "O", "O", "O", "O", "O", "O", "Si", "Si", "Si", "Si", "O", "O", "O", "O", "O", "O", "O", "O", "Si", "Si", "Si", "Si", "O", "O", "O", "O", "O", "O", "O", "O", "Si", "Si", "Si", "Si", "O", "O", "O", "O", "O", "O", "O", "O", "Si", "Si", "Si", "Si", "O", "O", "O", "O", "O", "O", "O", "O", "Si", "Si", "Si", "Si", "O", "O", "O", "O", "O", "O", "O", "O", "Si", "Si", "Si", "Si", "O", "O", "O", "O", "O", "O", "O", "O", "Si", "Si", "Si", "Si", "O", "O", "O", "O", "Ru", "Ru", "Ru", "Ru", "Ru", "Ru", "Ru", "Ru", "Ru", "Ru", "Ru", "Ru", "Ru", "Ru", "Ru", "Ru", "Ru", "Ru", "Ru", "Ru", "Ru", "Ru", "Ru", "Ru", "Ru", "Ru", "Ru", "Ru", "Ru", "Ru", "Ru", "Ru", "Ru", "Ru", "Ru", "Ru", "Ru", "Ru", "Ru", "Ru", "Ru", "Ru", "Ru", "Ru", "Ru", "Ru", "Ru", "Ru", "Ru", "Ru", "Ru", "Ru", "Ru", "Ru", "Ru", "Ru"], "positions_angstrom": [[1.147, 1.602, 5.5], [1.147, 6.499, 5.5], [1.147, 11.396, 5.5], [1.147, 16.293, 5.5], [1.541, 2.886, 6.191], [1.541, 7.783, 6.191], [1.541, 12.68, 6.191], [1.541, 17.577, 6.191], [3.012, 3.51, 6.319], [3.012, 8.407, 6.319], [3.012, 13.304, 6.319], [3.012, 18.201, 6.319], [0.602, 3.776, 7.143], [0.602, 8.673, 7.143], [0.602, 13.57, 7.143], [0.602, 18.467, 7.143], [3.949, 3.969, 7.555], [3.949, 8.866, 7.555], [3.949, 13.763, 7.555], [3.949, 18.66, 7.555], [3.718, 0.605, 7.981], [3.718, 5.502, 7.981], [3.718, 10.399, 7.981], [3.718, 15.296, 7.981], [3.603, 3.058, 8.854], [3.603, 7.955, 8.854], [3.603, 12.852, 8.854], [3.603, 17.749, 8.854], [3.369, 1.516, 9.265], [3.369, 6.412, 9.265], [3.369, 11.31, 9.265], [3.369, 16.206, 9.265], [1.819, 1.313, 9.672], [1.819, 6.21, 9.672], [1.819, 11.106, 9.672], [1.819, 16.003, 9.672], [4.269, 1.137, 10.552], [4.269, 6.034, 10.552], [4.269, 10.931, 10.552], [4.269, 15.828, 10.552], [0.919, 0.921, 10.955], [0.919, 5.818, 10.955], [0.919, 10.715, 10.955], [0.919, 15.612, 10.955], [1.147, 4.272, 11.356], [1.147, 9.169, 11.356], [1.147, 14.066, 11.356], [1.147, 18.963, 11.356], [1.255, 1.837, 12.25], [1.327, 6.732, 12.235], [1.275, 11.6, 12.248], [1.257, 16.517, 12.246], [1.468, 3.382, 12.671], [1.565, 8.282, 12.632], [1.475, 13.148, 12.642], [1.473, 18.058, 12.669], [2.988, 3.571, 13.177], [3.104, 8.553, 13.05], [3.024, 13.381, 13.01], [2.996, 18.214, 13.177], [0.544, 3.826, 13.918], [0.67, 8.691, 13.908], [0.551, 13.443, 13.94], [0.551, 18.452, 13.933], [3.922, 3.942, 14.438], [4.032, 8.909, 14.325], [3.898, 13.695, 14.32], [3.927, 18.557, 14.45], [3.623, 0.484, 14.916], [3.605, 5.442, 14.947], [3.826, 10.42, 14.853], [3.733, 15.244, 14.73], [3.73, 2.967, 15.71], [3.702, 7.974, 15.583], [3.344, 12.822, 15.568], [3.717, 17.599, 15.745], [3.32, 1.478, 16.139], [3.279, 6.524, 16.087], [3.27, 11.303, 16.087], [3.409, 16.053, 16.085], [1.753, 1.499, 16.533], [1.705, 6.625, 16.44], [1.807, 10.745, 16.516], [1.857, 15.893, 16.5], [4.206, 0.981, 17.445], [4.149, 6.177, 17.449], [4.255, 11.229, 17.406], [4.312, 15.416, 17.313], [0.95, 0.805, 17.777], [0.903, 6.075, 17.748], [0.789, 10.444, 17.755], [1.028, 15.156, 17.698], [1.317, 4.505, 17.871], [0.332, 8.853, 17.997], [1.392, 13.57, 17.752], [1.355, 18.818, 17.812], [4.044, 9.099, 19.79], [6.233, 7.664, 19.608], [3.965, 11.818, 19.739], [6.43, 10.544, 19.928], [3.922, 14.808, 19.747], [6.404, 13.335, 19.739], [3.923, 17.479, 19.829], [6.373, 16.077, 19.834], [3.903, 20.364, 19.751], [6.383, 18.83, 19.809], [3.898, 23.069, 19.841], [6.36, 21.625, 19.794], [3.88, 25.874, 19.743], [6.366, 24.362, 19.852], [4.718, 10.505, 21.844], [7.258, 9.04, 21.834], [4.767, 13.297, 21.762], [7.268, 11.968, 21.808], [4.745, 16.097, 21.836], [7.236, 14.679, 21.803], [4.76, 18.91, 21.808], [7.239, 17.519, 21.859], [4.742, 21.685, 21.823], [7.222, 20.277, 21.806], [4.746, 24.503, 21.828], [7.232, 23.084, 21.872], [4.768, 7.679, 21.781], [7.203, 25.9, 21.774], [3.952, 9.102, 23.932], [6.401, 7.703, 23.932], [3.952, 11.9, 23.932], [6.401, 10.501, 23.932], [3.952, 14.699, 23.932], [6.401, 13.299, 23.932], [3.952, 17.497, 23.932], [6.401, 16.098, 23.932], [3.952, 20.295, 23.932], [6.401, 18.896, 23.932], [3.952, 23.093, 23.932], [6.401, 21.694, 23.932], [3.952, 25.892, 23.932], [6.401, 24.492, 23.932], [4.768, 10.501, 26.06], [7.217, 9.102, 26.06], [4.768, 13.299, 26.06], [7.217, 11.9, 26.06], [4.768, 16.098, 26.06], [7.217, 14.699, 26.06], [4.768, 18.896, 26.06], [7.217, 17.497, 26.06], [4.768, 21.694, 26.06], [7.217, 20.295, 26.06], [4.768, 24.492, 26.06], [7.217, 23.093, 26.06], [4.768, 7.703, 26.06], [7.217, 25.892, 26.06]]}, "structure_relaxed_by_DFT": {"cell_angstrom": [[4.897, 0.0, 0.0], [0.0, 19.588, 0.0], [0.0, 0.0, 31.56]], "elements": ["O", "O", "O", "O", "Si", "Si", "Si", "Si", "O", "O", "O", "O", "O", "O", "O", "O", "Si", "Si", "Si", "Si", "O", "O", "O", "O", "O", "O", "O", "O", "Si", "Si", "Si", "Si", "O", "O", "O", "O", "O", "O", "O", "O", "Si", "Si", "Si", "Si", "O", "O", "O", "O", "O", "O", "O", "O", "Si", "Si", "Si", "Si", "O", "O", "O", "O", "O", "O", "O", "O", "Si", "Si", "Si", "Si", "O", "O", "O", "O", "O", "O", "O", "O", "Si", "Si", "Si", "Si", "O", "O", "O", "O", "O", "O", "O", "O", "Si", "Si", "Si", "Si", "O", "O", "O", "O", "Ru", "Ru", "Ru", "Ru", "Ru", "Ru", "Ru", "Ru", "Ru", "Ru", "Ru", "Ru", "Ru", "Ru", "Ru", "Ru", "Ru", "Ru", "Ru", "Ru", "Ru", "Ru", "Ru", "Ru", "Ru", "Ru", "Ru", "Ru", "Ru", "Ru", "Ru", "Ru", "Ru", "Ru", "Ru", "Ru", "Ru", "Ru", "Ru", "Ru", "Ru", "Ru", "Ru", "Ru", "Ru", "Ru", "Ru", "Ru", "Ru", "Ru", "Ru", "Ru", "Ru", "Ru", "Ru", "Ru"], "positions_angstrom": [[1.147, 1.602, 5.5], [1.147, 6.499, 5.5], [1.147, 11.396, 5.5], [1.147, 16.293, 5.5], [1.541, 2.886, 6.191], [1.541, 7.783, 6.191], [1.541, 12.68, 6.191], [1.541, 17.577, 6.191], [3.012, 3.51, 6.319], [3.012, 8.407, 6.319], [3.012, 13.304, 6.319], [3.012, 18.201, 6.319], [0.602, 3.776, 7.143], [0.602, 8.673, 7.143], [0.602, 13.57, 7.143], [0.602, 18.467, 7.143], [3.949, 3.969, 7.555], [3.949, 8.866, 7.555], [3.949, 13.763, 7.555], [3.949, 18.66, 7.555], [3.718, 0.605, 7.981], [3.718, 5.502, 7.981], [3.718, 10.399, 7.981], [3.718, 15.296, 7.981], [3.603, 3.058, 8.854], [3.603, 7.955, 8.854], [3.603, 12.852, 8.854], [3.603, 17.749, 8.854], [3.369, 1.516, 9.265], [3.369, 6.412, 9.265], [3.369, 11.31, 9.265], [3.369, 16.206, 9.265], [1.819, 1.313, 9.672], [1.819, 6.21, 9.672], [1.819, 11.106, 9.672], [1.819, 16.003, 9.672], [4.269, 1.137, 10.552], [4.269, 6.034, 10.552], [4.269, 10.931, 10.552], [4.269, 15.828, 10.552], [0.919, 0.921, 10.955], [0.919, 5.818, 10.955], [0.919, 10.715, 10.955], [0.919, 15.612, 10.955], [1.147, 4.272, 11.356], [1.147, 9.169, 11.356], [1.147, 14.066, 11.356], [1.147, 18.963, 11.356], [1.264, 1.84, 12.244], [1.332, 6.732, 12.229], [1.291, 11.602, 12.238], [1.273, 16.518, 12.239], [1.482, 3.384, 12.671], [1.575, 8.281, 12.631], [1.488, 13.148, 12.645], [1.494, 18.058, 12.666], [3.01, 3.584, 13.146], [3.123, 8.549, 13.016], [3.039, 13.389, 12.999], [3.025, 18.234, 13.135], [0.562, 3.832, 13.917], [0.683, 8.686, 13.908], [0.565, 13.434, 13.94], [0.578, 18.443, 13.933], [3.933, 3.963, 14.42], [4.037, 8.919, 14.304], [3.912, 13.699, 14.318], [3.945, 18.576, 14.423], [3.672, 0.516, 14.861], [3.624, 5.471, 14.904], [3.835, 10.44, 14.796], [3.774, 15.254, 14.708], [3.707, 2.993, 15.684], [3.67, 7.996, 15.556], [3.341, 12.829, 15.556], [3.678, 17.624, 15.704], [3.319, 1.488, 16.093], [3.262, 6.538, 16.054], [3.267, 11.296, 16.052], [3.396, 16.071, 16.048], [1.745, 1.458, 16.437], [1.685, 6.6, 16.385], [1.796, 10.732, 16.438], [1.841, 15.863, 16.415], [4.198, 1.028, 17.409], [4.126, 6.2, 17.417], [4.254, 11.194, 17.358], [4.297, 15.509, 17.307], [0.949, 0.853, 17.732], [0.879, 6.105, 17.712], [0.798, 10.406, 17.7], [1.02, 15.203, 17.667], [1.237, 4.52, 17.854], [0.303, 8.818, 17.908], [1.291, 13.593, 17.728], [1.278, 18.842, 17.794], [4.028, 9.098, 19.751], [6.221, 7.72, 19.563], [3.96, 11.84, 19.722], [6.405, 10.538, 19.892], [3.93, 14.774, 19.746], [6.366, 13.334, 19.718], [3.935, 17.478, 19.786], [6.37, 16.081, 19.831], [3.901, 20.345, 19.756], [6.356, 18.837, 19.781], [3.92, 23.076, 19.793], [6.347, 21.627, 19.786], [3.897, 25.875, 19.722], [6.344, 24.376, 19.821], [4.738, 10.498, 21.788], [7.236, 9.052, 21.78], [4.768, 13.298, 21.727], [7.233, 11.944, 21.774], [4.751, 16.098, 21.773], [7.208, 14.685, 21.77], [4.754, 18.9, 21.76], [7.221, 17.51, 21.805], [4.754, 21.692, 21.769], [7.19, 20.285, 21.778], [4.75, 24.501, 21.771], [7.209, 23.084, 21.813], [4.757, 7.688, 21.735], [7.193, 25.901, 21.742], [3.939, 9.102, 23.827], [6.387, 7.703, 23.827], [3.939, 11.9, 23.827], [6.387, 10.501, 23.827], [3.939, 14.699, 23.827], [6.387, 13.299, 23.827], [3.939, 17.497, 23.827], [6.387, 16.098, 23.827], [3.939, 20.295, 23.827], [6.387, 18.896, 23.827], [3.939, 23.093, 23.827], [6.387, 21.694, 23.827], [3.939, 25.892, 23.827], [6.387, 24.492, 23.827], [4.755, 10.501, 25.955], [7.203, 9.102, 25.955], [4.755, 13.299, 25.955], [7.203, 11.9, 25.955], [4.755, 16.098, 25.955], [7.203, 14.699, 25.955], [4.755, 18.896, 25.955], [7.203, 17.497, 25.955], [4.755, 21.694, 25.955], [7.203, 20.295, 25.955], [4.755, 24.492, 25.955], [7.203, 23.093, 25.955], [4.755, 7.703, 25.955], [7.203, 25.892, 25.955]]}, "notes_on_the_results": {"warnings": ["The film wasn't laid on the reconstruction whose surface energy is given, but on a costlier one. On the lower one its height, its structure and any barrier could differ a good deal."], "why_null": "Values of work_of_adhesion_J_per_m2, work_to_part_J_per_m2, work_to_part_before_sides_relax_J_per_m2, work_to_part_by_PET_MAD_J_per_m2, given_back_as_sides_relax_J_per_m2 and contact_angle_degrees that aren't known to be sound are left out."}, "run_times": ["search of a film's placings with PET-MAD (152 atoms): 179 s on 16 vCPUs (AMD EPYC).", "r²SCAN+rVV10 relaxation of a slab, 5 runs (56 to 152 atoms): 51 to 956 s each on 16 vCPUs (AMD EPYC, Intel Xeon).", "r²SCAN+rVV10 levels of a slab (152 atoms): 105 s on 16 vCPUs (AMD EPYC)."]}